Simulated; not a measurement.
{"formula": "ZrPd", "space_group": "Cmcm", "property": "shifts of the vibrations at Γ with pressure", "method": {"name": "harmonic modes at Γ, from force constants by perturbation theory in r²SCAN, in cells with 2% less and more volume, with the shape and atoms relaxed", "program": "The DFT code, with our own scripts for the modes and their slopes", "known_error": "In our only test on a metal, Sb, the slope was nearly twice the measured one, while in 14 insulators without moments, half of 62 measured slopes, all under 10 cm⁻¹ per GPa, were met within 0.4."}, "notes": ["A Grüneisen parameter is −d ln ν/d ln V, and a slope is that times the frequency over the bulk modulus, both at zero pressure and 0 K.", "In our tests, two codes' Grüneisen parameters differed by up to 0.15 for lines above 170 cm⁻¹, and mostly by up to 0.4 for those from 90 to 150, and none under 90 was compared. For a line near 90 cm⁻¹ that pressure softens fast, they were −5.9 and −4.4.", "In our tests on 20 non-magnetic metals in r²SCAN, 1.5 times the k-points along each axis changed the highest line's Grüneisen parameter by 3% or less in 18, and by 10 and 14% in the other two.", "The k-points can move a metal's low modes far: in our tests a denser mesh raised one by half in one metal, and made a large imaginary one real in another.", "Wavevectors q are in the reciprocal axes of the conventional cell."], "caution": "Some of these results are doubtful; see the notes after them.", "structure": {"cell": {"a": 3.369, "b": 10.413, "c": 4.338}, "sites": [["Zr", "4c", 0, 0.1408, 0.25], ["Pd", "4c", 0, 0.4109, 0.25]], "relaxed_in": "r²SCAN", "starting_structure": "a calculated one from the Materials Project"}, "values": {"highest_mode_slope_cm-1_per_GPa": 3.1, "highest_mode_gruneisen_parameter": 2.4, "least_gruneisen_parameter_of_modes_from_50_cm-1": 0.8, "modes": [{"frequency_cm-1": 103, "symmetry": "B1g", "allowed_in": "Raman", "gruneisen_parameter": 1.2, "slope_cm-1_per_GPa": 0.8, "kinetic_energy_and_motion": "Pd 73%, Zr 27%"}, {"frequency_cm-1": 131, "symmetry": "B3g", "allowed_in": "Raman", "gruneisen_parameter": 1.2, "slope_cm-1_per_GPa": 1.1, "kinetic_energy_and_motion": "Zr 58%, Pd 42%"}, {"frequency_cm-1": 133, "symmetry": "B1g", "allowed_in": "Raman", "gruneisen_parameter": 2.9, "slope_cm-1_per_GPa": 2.6, "kinetic_energy_and_motion": "Zr 73%, Pd 27%"}, {"frequency_cm-1": 146, "symmetry": "B2u", "allowed_in": "infrared", "gruneisen_parameter": 2.7, "slope_cm-1_per_GPa": 2.8, "kinetic_energy_and_motion": "Zr 54%, Pd 46%"}, {"frequency_cm-1": 149, "symmetry": "Ag", "allowed_in": "Raman", "gruneisen_parameter": 0.8, "slope_cm-1_per_GPa": 0.8, "kinetic_energy_and_motion": "Pd 85%, Zr 15%"}, {"frequency_cm-1": 151, "symmetry": "B1u", "allowed_in": "infrared", "gruneisen_parameter": 2.4, "slope_cm-1_per_GPa": 2.5, "kinetic_energy_and_motion": "Zr 54%, Pd 46%"}, {"frequency_cm-1": 158, "symmetry": "B3u", "allowed_in": "infrared", "gruneisen_parameter": 1.8, "slope_cm-1_per_GPa": 1.9, "kinetic_energy_and_motion": "Zr 54%, Pd 46%"}, {"frequency_cm-1": 181, "symmetry": "Ag", "allowed_in": "Raman", "gruneisen_parameter": 2.28, "slope_cm-1_per_GPa": 2.9, "kinetic_energy_and_motion": "Zr 85%, Pd 15%"}, {"frequency_cm-1": 184, "symmetry": "B3g", "allowed_in": "Raman", "gruneisen_parameter": 2.4, "slope_cm-1_per_GPa": 3.1, "kinetic_energy_and_motion": "Pd 58%, Zr 42%"}], "bulk_modulus_GPa": 144, "percent_change_of_axes_for_1_percent_of_volume": {"a": 0.55, "b": 0.31, "c": 0.14}}, "ground_state": {"method": "r²SCAN", "program": "dft", "energy_above_hull_meV_per_atom": 0, "magnetic_order": "none"}, "notes_on_the_results": {"notes": ["If it's really a metal, free electrons largely hide the infrared lines.", "Its harmonic spectrum, by frozen waves, has a mode of 17i cm⁻¹ at q = (1/2, 1/2, 1/2), so the crystal may distort at 0 K, and all of this is for the undistorted structure."]}, "run_times": {"this_property": ["r²SCAN relaxation in a fixed cell, 6 runs (4 atoms, 3,000 k-points): from 11 s (1 step) to 18 s (3 steps) on 16 vCPUs (AMD EPYC), summing to 88 s.", "r²SCAN DFPT Γ-point phonons with their ground state, 3 runs (4 atoms, 2,646 k-points): 4.9 to 5.1 min each on 16 vCPUs (AMD EPYC), summing to 15 min.", "Together these used 4.4 vCPU-hours."]}}